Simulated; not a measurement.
{"formula": "V2OF4", "space_group": "C2/c", "property": "magnetocrystalline anisotropy and orbital moments", "method": {"name": "r²SCAN with spin–orbit coupling, in the projected form, by second variation, without the spins' canting", "program": "dft", "known_error": "Our tests hardly cover such a crystal, and so don't give its error. r²SCAN has no unique form for spins that can tilt. On 60 random magnets with small cells, in the DFT code but with older PAW data and coarser k-meshes, the spin–orbit part in its multicollinear form, which we trust less, differed from the projected form's by a median of 21%, and had the other sign for 6."}, "notes": ["These values belong to the calculated collinear order, which may well not be the real one, and another order would have others.", "The anisotropy is for 0 K, and includes the dipolar energy. We haven't tested the orbital moments against measurements.", "The remaining notes are on the crystal's structure and ground state.", "In our tests on five chlorides and bromides, the gap in r²SCAN with a U was up to 1.5 eV too narrow. We have tested no fluoride, whose gap may be several eV too narrow.", "r²SCAN+U can choose the wrong magnetic order, or give one to a crystal that really has none."], "caution": "Some of these results are doubtful; see the notes after them.", "structure": {"cell": {"a": 12.613, "b": 4.823, "c": 5.559, "beta": 104.22}, "sites": [["V", "8f", 0.136, 0.2429, 0.281], ["O", "4e", 0, 0.1367, 0.25], ["F", "8f", 0.1136, 0.4162, 0.9532], ["F", "8f", 0.2022, 0.0826, 0.631]], "relaxed_in": "r²SCAN+U (U = 1 eV on V)", "starting_structure": "a calculated one from the Alexandria database"}, "values": {"anisotropy_constant_MJ_per_m3": 0.065, "anisotropy_energy_meV_per_magnetic_atom": 0.017, "easy_axis": "[−0.07 1 0.06]", "hard_axis": "[1 0.40 0.83]", "direction_is_clear_of_the_known_error": false, "orbital_moments_μB": {"spins along [−0.07 1 0.06]": {"V": -0.025}, "spins along [−0.05 −0.16 1]": {"V": -0.024}}}, "ground_state": {"method": "r²SCAN+U", "program": "dft", "energy_above_hull_meV_per_atom": 68, "magnetic_order": "antiferromagnetic"}, "notes_on_the_results": {"notes": ["In the calculated order, spins are opposed in half of the V–V pairs at 3.28 Å and in none at 3.36 Å. The real crystal's pattern can be another.", "These values may be far off, even in sign, since it is an insulator whose V has 1 of one spin's d orbitals, and none of the other's, over 80% full.", "Spin–orbit coupling is added to the collinear state by second variation. In r²SCAN the spin moments within atomic spheres are V ±1.46, O ±0.26 μB. This calculation leaves out the U, so its moments and gap differ from the ground state's. Without spin–orbit coupling, and on a rough k-mesh, the gap is about 1.2 eV.", "The easiest direction comes out as [−0.07 1 0.06]. Spins along [−0.05 −0.16 1] cost 0.0165 meV per magnetic atom more, and along [1 0.40 0.83], the hardest, 0.0445. The barrier between the first two is K = 0.065 MJ/m³. K is less than semilocal functionals usually miss by in an insulator, so which direction is easier isn't settled. The order has less symmetry than the crystal, and this is for the domain whose spins are reversed by the shortest step along [110] and kept by that along [1 −1 0].", "In meV per magnetic atom, the energy along [−0.05 −0.16 1] less that along [−0.07 1 0.06] is made of +0.0251 from spin–orbit coupling in second variation and −0.0085 from the dipolar fields between the atoms (without a sample's shape). Half the change in each element's spin–orbit energy is V +0.0240, O +0.0000, F +0.0011. That splits what two elements cause together equally between them, and would add up to the first part if second order were exact.", "Orbital moments are means over a site's atoms, projected on orthogonalised (Löwdin) atomic orbitals, in second variation, and positive where parallel to the atom's spin.", "The dipolar part is summed over the spin density of the run without spin–orbit coupling. It leaves out each atom's field on itself, taking an atom to be all the points that lie nearest to it. With touching spheres as the atoms, it would be −0.0062 meV per magnetic atom, in place of −0.0085.", "In its projected form, r²SCAN sees the spin density only along the direction that is being tested, so a tilt of the spins away from that direction has no exchange field. Symmetry lets the spins cant when they lie along some of these directions. The projected form leaves out the energy of that canting, which can exceed the whole anisotropy, and reverse its sign. Second variation in the multicollinear form, which includes canting but can also give an ion a false anisotropy, above all one of spin ½, would make the whole energy along [−0.05 −0.16 1] less that along [−0.07 1 0.06] +0.0104 meV per magnetic atom, in place of +0.0165.", "The finest k-mesh has 256 points, with a smearing of 0.05 eV. The directions are compared by their free energies at that smearing. The PAW data and the cutoff, of 627 eV, are the defaults of the DFT code."]}, "run_times": {"this_property": ["r²SCAN single point (28 atoms, 32 k-points, spin-polarised): 40 s on 4 vCPUs (Intel Xeon).", "NumPy and SciPy, dipolar sum over the spin density: 22 s on 4 vCPUs (Intel Xeon).", "r²SCAN single point with force-theorem magnetic anisotropy, continued from the converged state, 3 runs (28 atoms, 32 k-points, spin-polarised): from 2.9 min to 13 min (256-point k-mesh for the non-self-consistent bands) on 4 vCPUs (Intel Xeon), summing to 26 min.", "Together these used 1.8 vCPU-hours."]}}